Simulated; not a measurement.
{"formula": "Cs6MnTe4", "space_group": "P6_3mc", "property": "relaxed structure and formation energy", "method": {"name": "r²SCAN+rVV10", "program": "dft"}, "notes": ["A learned potential took the relaxation's first steps, and DFT finished it. No distortion of lower symmetry was looked for, except any that an order of spins or orbitals brings, so the crystal may be unstable against one.", "The values with spin–orbit coupling rest on a further run, with no atom moved and the spins started along c. All the others leave it out.", "The hull is built from a list of measured and predicted phases of these elements, in the same method. Most of those were relaxed by a learned potential and then loosely by DFT, which in a few left the potential's cell as it was.", "In our tests the cohesive energies of 22 transition metals missed by 0.4 eV per atom on average, and a compound carries its elements' errors in proportion.", "A label such as Cs1 counts that element's sites, in the structure's order.", "The formation energy is relative to bcc Cs, antiferromagnetic δ-Mn (lower in r²SCAN+rVV10 than its usual form) and trigonal Te.", "Our list of phases has no other structure of this formula, so none was compared.", "Without a U, the gap in r²SCAN+rVV10 of a compound with moments on an open d shell can be several times too narrow.", "r²SCAN+rVV10 can choose the wrong magnetic order, or give one to a crystal that really has none."], "caution": "Some of these results are doubtful; see the notes after them.", "values": {"formation_energy_eV_per_atom": -1.195, "energy_above_hull_meV_per_atom": 0, "cohesive_energy_eV_per_atom": 2.84, "band_gap_eV": 1.6, "gap_is_direct": true, "least_direct_gap_eV": 1.6, "density_g_per_cm3": 4.24, "volume_Å3_per_atom": 48.46, "magnetic_order": "ferromagnetic", "kind_of_order_is_decided_in_this_method": false, "net_moment_μB_per_formula_unit": 5.0, "formation_energy_with_spin_orbit_eV_per_atom": -1.191, "band_gap_with_spin_orbit_eV": 1.53, "dimensions_of_bonding": 3, "is_polar": true, "nearest_neighbours_Å": {"Mn–Te": 2.8, "Cs–Te": 3.76}, "neighbours": {"Cs1": "4 Te (1 at 3.76 and 3 at 3.77 Å) [CsTe₄, with angles of 74, 105, 107 and 140°]", "Cs2": "6 Te at 3.81 to 4.28 Å, 1 Mn at 4.03 Å and 2 Cs at 4.20 Å [CsTe₆ octahedron, uneven bonds, angles 67 to 103°]", "Mn": "4 Te (1 at 2.80 and 3 at 2.81 Å) [MnTe₄ tetrahedron]", "Te1": "1 Mn at 2.80 Å and 9 Cs (3 at 3.77, 3 at 3.95 and 3 at 4.28 Å)", "Te2": "1 Mn at 2.81 Å and 7 Cs at 3.76 to 3.93 Å"}, "lowest_mixture_of_other_formulas": [{"formula": "Cs2Te", "space_group": "Pnma", "share_of_atoms": 0.545, "formation_energy_eV_per_atom": -1.257, "structure_is_from": "the Materials Project"}, {"formula": "Cs2MnTe2", "space_group": "Ibam", "share_of_atoms": 0.455, "formation_energy_eV_per_atom": -1.119, "structure_is_from": "the Materials Project"}], "energy_above_that_mixture_meV_per_atom": -1}, "structure": {"cell": {"a": 11.719, "c": 8.965}, "sites": [["Cs", "6c", 0.1478, 0.8522, 0], ["Cs", "6c", 0.4748, 0.5252, 0.3077], ["Mn", "2b", "1/3", "2/3", 0.6928], ["Te", "2b", "1/3", "2/3", 0.0049], ["Te", "6c", 0.2014, 0.7986, 0.5987]], "relaxed_in": "r²SCAN+rVV10", "before_relaxation": {"source": "a guess, made by putting other elements into another crystal's structure, and relaxing or resizing it with learned potentials", "space_group": "P6_3mc", "cell": {"a": 11.862, "c": 9.178}, "sites": [["Cs", "6c", 0.1485, 0.8515, 0], ["Cs", "6c", 0.4722, 0.5278, 0.3105], ["Mn", "2b", "1/3", "2/3", 0.7033], ["Te", "2b", "1/3", "2/3", 0.0139], ["Te", "6c", 0.2019, 0.7981, 0.6065]]}}, "notes_on_the_results": {"notes": ["Another state ties with parallel spins, which are shown by convention.", "The relaxed crystal is itself among the listed phases, one built by analogy with a form of K₆MnTe₄.", "The magnetic order is undecided, since the lowest states are too close to rank with confidence. The spins lie 8.1 Å or more apart and hardly couple, so they would be paramagnetic at all but the lowest temperatures.", "The gap depends on the order: in r²SCAN+rVV10 and on the same k-points, another state, with opposed spins and no net moment, has a gap that is 0.12 eV wider.", "The band gap is direct, at Γ. Both edges of the gap belong to the majority spin."], "on_the_method": {"known_error": "On compounds with a large volume per atom in our tests, it missed measured formation enthalpies by 0.06 eV per atom and volumes by 1.7% on average. Its competing phases and elements may have used any of our builds. Put on one zero, their energies agreed within 0.13 meV per atom in nine of ten, but about one magnetic run in fifty ended in another state."}}, "run_times": {"relaxation_and_ground_state": ["The learned potential PET-OMat, first guess at the structure, which DFT may not use (22 atoms): 11 s on 4 vCPUs (AMD EPYC).", "r²SCAN+rVV10 single point, 2 runs (22 atoms, 12 k-points, spin-polarised): 48 s (light settings) and 1.8 min on 4 vCPUs (Intel Xeon).", "r²SCAN+rVV10 single point, 5 runs (spin-polarised, light settings): from 26 s (22 atoms, 16 k-points) to 61 s (22 atoms, 12 k-points) on 16 vCPUs (Intel Xeon), summing to 3.2 min.", "r²SCAN+rVV10 relaxation, 4 runs (spin-polarised): from 21 s (22 atoms, 12 k-points, 6 steps) to 2.2 min (44 atoms, 36 k-points, 2 steps) on 16 vCPUs, summing to 4.6 min.", "r²SCAN+rVV10 single point with band energies, 4 runs (22 atoms, spin-polarised): from 41 s (12 k-points, bands at 11 k-points) to 3.0 min (72 k-points, bands at 28 k-points) on 16 vCPUs (Intel Xeon), summing to 6.7 min.", "r²SCAN+rVV10+SOC single point with band energies (22 atoms, 12 k-points, bands at 11 k-points): 2.1 min on 16 vCPUs (Intel Xeon).", "Together these used 4.6 vCPU-hours."]}}